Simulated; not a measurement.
{"formula": "HfTi2Ge", "space_group": "Cmcm", "property": "a calculation that gave no result", "of": {"calculation": "magnetocrystalline anisotropy", "settings": {"functional": "r2SCAN", "self-consistent": false}}, "method": {"name": "magnetocrystalline anisotropy, for the crystal as relaxed in r²SCAN", "program": "dft"}, "caution": "The crystal's structure or ground state is in some doubt; see the notes after the results.", "structure": {"cell": {"a": 3.831, "b": 19.346, "c": 3.819}, "sites": [["Hf", "4c", 0, 0.1966, 0.25], ["Ti", "4c", 0, 0.5574, 0.25], ["Ti", "4c", 0, 0.941, 0.25], ["Ge", "4c", 0, 0.3397, 0.25]], "relaxed_in": "r²SCAN", "starting_structure": "a calculated one from the Alexandria database"}, "ground_state": {"method": "r²SCAN", "program": "dft", "energy_above_hull_meV_per_atom": 0, "magnetic_order": "antiferromagnetic"}, "notes_on_the_results": {"notes": ["The anisotropy is not settled, since the spins' response to spin–orbit coupling could not be solved.", "The remaining notes are on the crystal's structure and ground state.", "Only some starts reach its moments, and DFT often gives such a metal moments that the real one lacks, so this one's may not be real."]}, "run_times": {"this_calculation": ["r²SCAN single point with force-theorem magnetic anisotropy, stopped by an error (16 atoms, 162 k-points, spin-polarised): 2.0 min on 16 vCPUs (AMD EPYC)."]}}